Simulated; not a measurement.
{"formula": "Sm2Ti2O7", "space_group": "Fd-3m", "property": "phonon spectrum", "method": {"name": "harmonic phonons by finite displacements in r²SCAN", "program": "Our DFT code for the forces and phonopy 4.13 for the interpolation, with our own scripts for the force constants and sums", "known_error": "In our tests of r²SCAN, 11 of 136 crystals with a measured structure had an imaginary mode, and in 7 crystals whose lowest mode was at 20i to 73i cm⁻¹, VASP's lay within 9 cm⁻¹ of it."}, "notes": ["The force constants are from frozen waves at 3 distinct wavevectors, on a superlattice that is at least 14 Å across.", "The LO–TO splitting is from Born charges and ε∞ found by perturbation theory in our DFT code with r²SCAN.", "The zone's boundary is listed only where a wave doubles the cell.", "The dispersion's lines are in the reciprocal axes of the conventional cell, and run from Γ up to the wave that doubles the primitive cell. A point with * is interpolated, which is least sure for the lowest branches, and can make a real mode imaginary. At ζ = 0 the longitudinal modes have their shift for that direction.", "A negative frequency is an imaginary one.", "Our tests of these vibrations against measurement had no crystal with a partly filled 4f shell in the core.", "The remaining notes are on the crystal's structure and ground state.", "A real form can lie above another if it is made at high pressure or temperature. DFT can also misrank two forms, as r²SCAN puts rutile above anatase, and hcp Co above bcc.", "Sm is calculated as trivalent, with its 4f electrons held in the core, so their moment and levels are left out. Its PAW file is pslibrary's, regenerated with an added f projector that was set by agreement with VASP.", "Sm's empty 4f level may really lie below the conduction band, and narrow the gap.", "The gap in r²SCAN is usually too narrow, unless a real 4f level lies inside it."], "caution": "Some of these results are doubtful; see the notes after them.", "values": {"has_imaginary_modes": true, "most_imaginary_frequency_cm-1": -35, "most_imaginary_at": "Γ", "highest_frequency_cm-1": 784, "optical_frequencies_at_gamma_cm-1": [-35, -35, -35, 19, 19, 19, 29, 29, 29, 76, 76, 110, 110, 110, 164, 164, 164, 194, 194, 256, 256, 256, 266, 277, 277, 277, 284, 284, 284, 314, 314, 314, 328, 328, 348, 348, 348, 348, 421, 444, 444, 444, 449, 449, 449, 458, 458, 505, 515, 515, 515, 521, 521, 521, 547, 547, 547, 594, 594, 594, 757, 757, 757], "frequencies_at_zone_boundary_cm-1": {"L": [-32, -16, -16, 24, 57, 57, 64, 64, 78, 78, 102, 125, 125, 173, 193, 193, 201, 201, 207, 207, 220, 223, 230, 236, 236, 273, 284, 284, 284, 288, 298, 298, 320, 320, 320, 342, 342, 359, 359, 362, 387, 387, 410, 418, 418, 422, 454, 460, 460, 473, 473, 477, 516, 545, 547, 547, 552, 552, 573, 595, 600, 600, 677, 762, 762, 776], "X": [-28, -28, 43, 43, 55, 55, 69, 69, 106, 106, 123, 123, 175, 175, 199, 199, 209, 209, 227, 227, 235, 235, 246, 246, 251, 251, 263, 263, 283, 283, 315, 315, 328, 328, 344, 344, 349, 349, 353, 353, 374, 374, 415, 415, 418, 418, 419, 419, 469, 469, 479, 479, 529, 529, 544, 544, 559, 559, 595, 595, 598, 598, 726, 726, 771, 771]}, "dispersion_cm-1": {"(ζ, 0, 0)": {"ζ = 0": [-35, -35, -35, 0, 0, 0, 19, 19, 29, 29, 29, 76, 76, 80, 110, 110, 142, 164, 164, 194, 194, 248, 256, 256, 266, 277, 277, 277, 284, 284, 284, 314, 314, 314, 317, 328, 328, 348, 348, 348, 421, 433, 444, 444, 449, 449, 449, 458, 458, 505, 515, 515, 515, 516, 521, 521, 547, 547, 547, 594, 594, 594, 703, 758, 758, 758], "ζ = 1/2*": [-34, -34, 31, 35, 35, 57, 57, 70, 85, 92, 118, 118, 144, 145, 155, 155, 169, 183, 183, 202, 210, 229, 229, 237, 244, 263, 263, 286, 292, 294, 312, 312, 316, 321, 325, 325, 334, 334, 347, 351, 412, 415, 423, 432, 438, 438, 446, 446, 476, 478, 478, 480, 520, 539, 539, 541, 554, 554, 558, 595, 595, 601, 703, 752, 764, 764], "ζ = 1": [-28, -28, 43, 43, 55, 55, 69, 69, 106, 106, 123, 123, 175, 175, 199, 199, 209, 209, 227, 227, 235, 235, 246, 246, 251, 251, 263, 263, 283, 283, 315, 315, 328, 328, 344, 344, 349, 349, 353, 353, 374, 374, 415, 415, 418, 418, 419, 419, 469, 469, 479, 479, 529, 529, 544, 544, 559, 559, 595, 595, 598, 598, 726, 726, 771, 771]}, "(ζ, ζ, 0)": {"ζ = 0": [-35, -35, -35, 0, 0, 0, 19, 19, 29, 29, 29, 76, 76, 80, 110, 110, 142, 164, 164, 194, 194, 248, 256, 256, 266, 277, 277, 277, 284, 284, 284, 314, 314, 314, 317, 328, 328, 348, 348, 348, 421, 433, 444, 444, 449, 449, 449, 458, 458, 505, 515, 515, 515, 516, 521, 521, 547, 547, 547, 594, 594, 594, 703, 758, 758, 758], "ζ = 1/2*": [-20, 30, 44, 57, 58, 59, 66, 70, 88, 122, 124, 147, 147, 160, 169, 181, 192, 196, 205, 207, 216, 228, 238, 242, 247, 252, 267, 274, 282, 291, 305, 306, 309, 326, 327, 329, 343, 354, 355, 367, 370, 388, 412, 424, 427, 443, 447, 455, 465, 467, 475, 476, 518, 538, 547, 549, 550, 555, 575, 596, 598, 600, 690, 748, 763, 780], "ζ = 1": [-28, -28, 43, 43, 55, 55, 69, 69, 106, 106, 123, 123, 175, 175, 199, 199, 209, 209, 227, 227, 235, 235, 246, 246, 251, 251, 263, 263, 283, 283, 315, 315, 328, 328, 344, 344, 349, 349, 353, 353, 374, 374, 415, 415, 418, 418, 419, 419, 469, 469, 479, 479, 529, 529, 544, 544, 559, 559, 595, 595, 598, 598, 726, 726, 771, 771]}, "(ζ, ζ, ζ)": {"ζ = 0": [-35, -35, -35, 0, 0, 0, 19, 19, 29, 29, 29, 76, 76, 80, 110, 110, 142, 164, 164, 194, 194, 248, 256, 256, 266, 277, 277, 277, 284, 284, 284, 314, 314, 314, 317, 328, 328, 348, 348, 348, 421, 433, 444, 444, 449, 449, 449, 458, 458, 505, 515, 515, 515, 516, 521, 521, 547, 547, 547, 594, 594, 594, 703, 758, 758, 758], "ζ = 1/4*": [-34, -15, -15, 27, 44, 44, 52, 52, 76, 76, 80, 119, 119, 131, 152, 152, 167, 179, 179, 201, 201, 226, 226, 246, 246, 260, 278, 278, 297, 298, 298, 309, 316, 316, 316, 335, 335, 347, 347, 353, 415, 418, 418, 432, 443, 443, 451, 459, 459, 482, 488, 488, 516, 539, 539, 546, 548, 551, 551, 595, 597, 597, 691, 760, 760, 767], "ζ = 1/2": [-32, -16, -16, 24, 57, 57, 64, 64, 78, 78, 102, 125, 125, 173, 193, 193, 201, 201, 207, 207, 220, 223, 230, 236, 236, 273, 284, 284, 284, 288, 298, 298, 320, 320, 320, 342, 342, 359, 359, 362, 387, 387, 410, 418, 418, 422, 454, 460, 460, 473, 473, 477, 516, 545, 547, 547, 552, 552, 573, 595, 600, 600, 677, 762, 762, 776]}}, "density_of_states": {"bin_width_cm-1": 40, "percent_of_modes": [3, 9, 3, 4, 6, 8, 7, 8, 9, 4, 7, 8, 2, 8, 5, 1, 0, 1, 2, 3], "percent_imaginary": 0.9}, "mean_frequency_cm-1": null, "zero_point_energy_meV_per_atom": null, "vibrational_entropy_J_per_K_mol_atoms": null, "isochoric_heat_capacity_J_per_K_mol_atoms": null}, "structure": {"origin_choice": 2, "cell": {"a": 10.231}, "sites": [["Sm", "16c", 0, 0, 0], ["Ti", "16d", 0.5, 0.5, 0.5], ["O", "8a", 0.125, 0.125, 0.125], ["O", "48f", 0.4235, 0.125, 0.125]], "relaxed_in": "r²SCAN", "starting_structure": "a calculated one from the Materials Project"}, "ground_state": {"method": "r²SCAN", "program": "our DFT code", "energy_above_hull_meV_per_atom": 28, "magnetic_order_without_4f_moments": "none"}, "notes_on_the_results": {"notes": ["There are imaginary modes at 3 of the 3 wavevectors that were calculated. The lowest calculated mode is 35i cm⁻¹ at Γ. It has 86% of its kinetic energy on Ti and 14% on Sm. Ti moves furthest. So the crystal would distort at 0 K, unless zero-point motion prevents it. Heat can make such a structure stable, which harmonic phonons can't show.", "The optical frequencies at Γ are without the shift of the longitudinal modes, which takes none above the highest.", "The sums over the modes don't count as values, since they need every mode to be real. With every imaginary mode, which is 0.9% of all, taken as a real one of the same size, the sums over the zone give a mean frequency of 334 cm⁻¹, a zero-point energy of 62.1 meV per atom, and at 298 K an entropy of 22.4 and a heat capacity of 19.6 J/(K·mol of atoms). The lowest gap in the spectrum runs from 603 to 677 cm⁻¹.", "The remaining notes are on the crystal's structure and ground state.", "The crystal lies 28 meV per atom above another structure of this formula, one built by analogy with a form of Tm₂Ti₂O₇, in space group P2_1."]}, "run_times": {"this_property": ["Our DFT code, r²SCAN single point (22 atoms, 4×4×4 k-mesh): 13 s on 4 vCPUs (AMD EPYC).", "Our DFT code, r²SCAN single point, 19 runs: from 10 s (22 atoms, 4×4×4 k-mesh) to 42 s (44 atoms, 32 k-points) on 16 vCPUs, summing to 8.2 min.", "Our DFT code, r²SCAN DFPT permittivity and Born charges with their ground state (22 atoms, 4×4×4 k-mesh, 4×4×4 k-mesh for the field's response in a reduced basis): 7.3 min on 4 vCPUs (Intel Xeon Platinum 8488C).", "phonopy, phonon spectrum and thermal properties from given force constants (22 atoms): 4 s on 4 vCPUs (AMD EPYC).", "phonopy, phonon density of states from given force constants (22 atoms): 3 s on 4 vCPUs (AMD EPYC).", "phonopy, phonon dispersion from given force constants (22 atoms): 1 s on 4 vCPUs (AMD EPYC).", "Together these used 2.7 vCPU-hours."]}}